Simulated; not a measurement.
{"series": "Capture at the levels of F_O–v_Si in α-quartz SiO₂", "what_changes": "the charge", "about": "These values are gathered from the members' own records, and the series may have further members that aren't given here. A pair of members is compared in the methods that have both. The methods disagree on it if two put it in opposite orders, each by more than any stated margin, and it's otherwise too close to tell if one is within that margin. Signs are counted likewise. A percentage is null where the mean size is within the margin. Agreement between methods doesn't show that they're right.", "quantities": [{"quantity": "the level above the valence band, in eV", "methods_and_checks": ["DFT, in supercells of 120 to 224 sites, with the screened hybrid HSE06, r²SCAN with 1/ε∞ of exact exchange (DD-r²SCAN), the middle-range hybrid HISS and plain r²SCAN. Each has its own band edges and its own curves, along the line between the two charges' minima. A small v is a vacancy. HSE06's levels passed their lab check, missing 55 measured ones, mostly in Si, Ge and GaN, by 0.13 eV on average (10% of the gap), while HISS's and r²SCAN's failed it. HSE06's differences within a host missed by 0.14 eV, nearly their own mean size, its only three in oxides were about 0.4 eV too shallow, and no gate oxide or silicon nitride was checked."], "members": [{"member": "(0/-1)", "note": "Its own record has further notes.", "HSE06": 3.65, "DD-r²SCAN": 5.65, "HISS": 4.46, "r²SCAN": 2.8}, {"member": "(-1/-2)", "note": "Its own record has further notes.", "HSE06": 4.7, "HISS": 5.5, "r²SCAN": 3.53}], "agreement": {"margin": 0.03, "all methods": {"on_each_member's_sign": {"agree": 2, "disagree": 0}, "on_each_pair's_order": {"agree": 1, "disagree": 0}}, "HISS against HSE06": {"on_each_member's_sign": {"agree": 2, "disagree": 0}, "on_each_pair's_order": {"agree": 1, "disagree": 0}, "mean_difference": 0.805, "mean_absolute_difference_as_percent_of_the_mean_size": 19.3, "mean_absolute_difference_in_changes_between_members_as_percent_of_their_mean_size": 1.0}, "r²SCAN against HSE06": {"on_each_member's_sign": {"agree": 2, "disagree": 0}, "on_each_pair's_order": {"agree": 1, "disagree": 0}, "mean_difference": -1.01, "mean_absolute_difference_as_percent_of_the_mean_size": 24.2, "mean_absolute_difference_in_changes_between_members_as_percent_of_their_mean_size": 30.5}}}, {"quantity": "the mean of the two charges' relaxation energies, in eV", "methods_and_checks": ["DFT, in supercells of 120 to 224 sites, with the screened hybrid HSE06, r²SCAN with 1/ε∞ of exact exchange (DD-r²SCAN), the middle-range hybrid HISS and plain r²SCAN. Each has its own band edges and its own curves, along the line between the two charges' minima. A small v is a vacancy. These missed their lab check: 20 in HSE06, mostly in GaN, were too large by 0.17 eV on average (53% of their mean), as an offset and not a factor, though changes within a host were good to 28%."], "members": [{"member": "(0/-1)", "note": "Its own record has further notes.", "HSE06": 2.07, "DD-r²SCAN": 2.45, "HISS": 2.37, "r²SCAN": 1.75}, {"member": "(-1/-2)", "note": "Its own record has further notes. r²SCAN's rests on an extended curve.", "HSE06": 3.7, "HISS": 4.43, "r²SCAN": 3.13}], "agreement": {"margin": 0.03, "all methods": {"on_each_member's_sign": {"agree": 2, "disagree": 0}, "on_each_pair's_order": {"agree": 1, "disagree": 0}}, "HISS against HSE06": {"on_each_member's_sign": {"agree": 2, "disagree": 0}, "on_each_pair's_order": {"agree": 1, "disagree": 0}, "mean_difference": 0.515, "mean_absolute_difference_as_percent_of_the_mean_size": 17.9, "mean_absolute_difference_in_changes_between_members_as_percent_of_their_mean_size": 26.4}, "r²SCAN against HSE06": {"on_each_member's_sign": {"agree": 2, "disagree": 0}, "on_each_pair's_order": {"agree": 1, "disagree": 0}, "mean_difference": -0.445, "mean_absolute_difference_as_percent_of_the_mean_size": 15.4, "mean_absolute_difference_in_changes_between_members_as_percent_of_their_mean_size": 15.3}}}]}